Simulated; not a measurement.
{"formula": "Li4NiWO6", "space_group": "C2", "property": "relaxed structure and formation energy", "method": {"name": "r²SCAN+U (U = 2.4 eV on Ni and 3 eV on W)", "program": "dft", "known_error": "On oxides and halides with a U in our tests, it missed measured formation enthalpies by 0.03 eV per atom and volumes by 1% on average. Its competing phases and elements may have used any of our builds. Put on one zero, their energies agreed within 0.13 meV per atom in nine of ten, but about one magnetic run in fifty ended in another state."}, "notes": ["A learned potential took the relaxation's first steps, and DFT finished it. No distortion of lower symmetry was looked for, except any that an order of spins or orbitals brings, so the crystal may be unstable against one.", "The values with spin–orbit coupling rest on a further run, with no atom moved and the spins started along c. All the others leave it out.", "The hull is built from a list of measured and predicted phases of these elements, in the same method. Most of those were relaxed by a learned potential and then loosely by DFT, which in a few left the potential's cell as it was.", "The energies of the metals with a U, and of O₂, F₂ and Cl₂, each have a shift that is fitted to measured formation enthalpies.", "A label such as Li1 counts that element's sites, in the structure's order.", "The formation energy is relative to bcc Li, Ni's fitted energy, W's fitted energy and O₂'s fitted energy.", "Our list of phases has no other structure of this formula, so none was compared.", "The formation energy isn't corrected for spin–orbit coupling.", "In our tests on oxides of divalent Mn or Ni, the gap in r²SCAN with a U was mostly too narrow, by up to 1.8 eV.", "r²SCAN+U can choose the wrong magnetic order, or give one to a crystal that really has none."], "caution": "Some of these results are doubtful; see the notes after them.", "structure": {"cell": {"a": 5.097, "b": 8.807, "c": 5.082, "beta": 109.79}, "sites": [["Li", "2a", 0, 0, 0], ["Li", "2a", 0, 0.3191, 0], ["Li", "2a", 0, 0.6706, 0], ["Li", "2b", 0, 0.1622, 0.5], ["Ni", "2b", 0, 0.83, 0.5], ["W", "2b", 0, 0.4961, 0.5], ["O", "4c", 0.2289, 0.653, 0.7351], ["O", "4c", 0.2325, 0.4944, 0.2715], ["O", "4c", 0.2365, 0.343, 0.7343]], "relaxed_in": "r²SCAN+U (U = 2.4 eV on Ni and 3 eV on W)", "before_relaxation": {"source": "a calculated one from the Open Quantum Materials Database", "space_group": "C2", "cell": {"a": 5.054, "b": 8.738, "c": 5.064, "beta": 109.62}, "sites": [["Li", "2a", 0, 0, 0], ["Li", "2a", 0, 0.3185, 0], ["Li", "2a", 0, 0.6697, 0], ["Li", "2b", 0, 0.1621, 0.5], ["Ni", "2b", 0, 0.8294, 0.5], ["W", "2b", 0, 0.4954, 0.5], ["O", "4c", 0.2319, 0.6547, 0.7366], ["O", "4c", 0.2355, 0.4938, 0.2674], ["O", "4c", 0.2396, 0.3403, 0.7369]]}}, "values": {"formation_energy_eV_per_atom": -2.163, "energy_above_hull_meV_per_atom": 21, "band_gap_eV": 3.08, "gap_is_direct": false, "least_direct_gap_eV": 3.11, "density_g_per_cm3": 5.67, "volume_Å3_per_atom": 8.94, "magnetic_order": "ferromagnetic", "kind_of_order_is_decided_in_this_method": false, "net_moment_μB_per_formula_unit": 2.0, "band_gap_with_spin_orbit_eV": 2.98, "dimensions_of_bonding": 3, "is_polar": true, "nearest_neighbours_Å": {"W–O": 1.92, "Li–O": 2.06, "Ni–O": 2.06}, "neighbours": {"Li1, Li2 and Li3": "6 O at 2.06 to 2.24 Å [LiO₆ octahedron, angles 80 to 99°]", "Li4": "6 O (2 at 2.08 and 4 at 2.11 Å) [LiO₆ octahedron, angles 82 to 95°]", "Ni": "6 O (2 at 2.06, 2 at 2.07 and 2 at 2.08 Å) [NiO₆ octahedron, angles 81 to 94°]", "W": "6 O (2 at 1.92, 2 at 1.93 and 2 at 1.94 Å) [WO₆ octahedron]", "O1, O2 and O3": "1 W at 1.92 to 1.94 Å, 4 Li at 2.06 to 2.24 Å and 1 Ni at 2.06 to 2.08 Å"}, "shortest_distances_of_other_pairs_Å": {"Li–Li": 2.81, "Li–Ni": 2.9, "Li–W": 2.93, "Ni–W": 2.94}, "lowest_mixture_of_other_formulas": [{"formula": "Li4WO5", "space_group": "P-1", "share_of_atoms": 0.833, "formation_energy_eV_per_atom": -2.373, "structure_is_by_analogy": true}, {"formula": "NiO", "space_group": "Fm-3m", "share_of_atoms": 0.167, "formation_energy_eV_per_atom": -1.234, "structure_is_from": "the Materials Project"}], "energy_above_that_mixture_meV_per_atom": 21}, "notes_on_the_results": {"notes": ["Another state ties with parallel spins, which are shown by convention.", "The lowest orders that were compared lie within 1 meV per magnetic atom of each other, so in this method the crystal would order only below about 10 K, if at all, unless other pairs of spins couple more strongly.", "Through their 6 O, Li1 to Li3 each share edges with 8 Li, 2 Ni and 2 W, and corners with 2 Li (Li–O–Li 171 to 173°), 2 Ni and 2 W. Through its 6 O, Li4 shares edges with 6 Li, 3 Ni and 3 W, and corners with 6 Li (Li–O–Li 171 to 173°). Through its 6 O, Ni shares edges with 9 Li and 3 W, and corners with 6 Li. Through its 6 O, W shares edges with 9 Li and 3 Ni, and corners with 6 Li.", "The magnetic order is undecided, since the lowest states are too close to rank with confidence.", "The gap depends on the order: in r²SCAN+U and on the same k-points, another state, with opposed spins and no net moment, has a gap that is 0.17 eV wider.", "Occupations of the d shells' natural orbitals, out of 1 for each spin, with U = 2.4 eV on Ni and 3 eV on W: Ni, majority 1.00 × 3, 0.99 × 2 and minority 1.00, 0.99 × 2, 0.16 × 2; W, 0.41, 0.40, 0.34 × 3 in both spins.", "The band gap is indirect, from the zone-boundary point k = (0, 1, 0) to the zone-boundary point k = (0.5, 0.5, −0.5). Both edges of the gap belong to the majority spin. The least direct gap within one spin lies at the zone-boundary point k = (0, 1, 0). Here k is in the reciprocal axes of the conventional cell."]}, "run_times": {"relaxation_and_ground_state": ["The learned potential PET-OMat, first guess at the structure, which DFT may not use (12 atoms): 9 s on 4 vCPUs (Intel Xeon).", "r²SCAN+U single point, 10 runs: from 11 s (12 atoms, 100 k-points, light settings) to 41 s (24 atoms, 48 k-points, spin-polarised, light settings) on 4 vCPUs (Intel Xeon), summing to 3.2 min.", "r²SCAN+U single point, 5 runs (spin-polarised): from 8 s (12 atoms, 360 k-points) to 31 s (12 atoms, 450 k-points) on 16 vCPUs, summing to 85 s.", "r²SCAN+U relaxation (12 atoms, 84 k-points, spin-polarised, 6 steps): 20 s on 16 vCPUs (Intel Xeon).", "r²SCAN+U single point with band energies, 2 runs (12 atoms, 450 k-points, spin-polarised): 36 s (bands at 13 k-points) and 82 s (bands at 153 k-points) on 16 vCPUs (Intel Xeon).", "r²SCAN+U single point with band energies (12 atoms, 4×4×4 k-mesh, bands at 14 k-points, spin-polarised): 18 s on 4 vCPUs (Intel Xeon).", "r²SCAN+U+SOC single point with band energies (12 atoms, 4×4×4 k-mesh, bands at 14 k-points): 35 s on 16 vCPUs (Intel Xeon).", "Together these used 83 vCPU-minutes."]}}